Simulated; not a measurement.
{"formula": "Ba2PtAu", "space_group": "Amm2", "property": "Mössbauer parameters", "of": {"nucleus": "197Au"}, "method": {"name": "r²SCAN", "program": "dft", "known_error": "Those of linear gold(I) were 11 to 38% too small, and those of square-planar gold(III) up to 1.9 mm/s off, most of all where the measured one is near zero."}, "notes": ["Spin–orbit coupling is left out, which can move the gradients at and beside Pt and Au. In our tests it moved some heavy elements' by next to nothing, and Bi's in Bi₂Se₃ by over half.", "The line was fitted to shifts from −1.47 to +2.45 mm/s, so one outside that range may be further off."], "values": {"sites": {"Au": {"isomer_shift_mm_per_s": null, "quadrupole_splitting_mm_per_s": 1.73, "Vzz_1e21_V_per_m2": 16.1, "asymmetry": 0.24, "Vzz_axis": "along b"}}}, "structure": {"cell": {"a": 4.755, "b": 4.439, "c": 11.942}, "sites": [["Ba", "2a", 0, 0, 0], ["Ba", "2b", 0.5, 0, 0.274], ["Pt", "2a", 0, 0, 0.7152], ["Au", "2b", 0.5, 0, 0.5622]], "relaxed_in": "r²SCAN", "starting_structure": "a calculated one from the Materials Project"}, "ground_state": {"method": "r²SCAN", "program": "dft", "energy_above_hull_meV_per_atom": 14, "magnetic_order": "none"}, "notes_on_the_results": {"notes": ["The parameters are for atoms at rest. Velocities are for the γ ray of 77.3 keV. The splitting has the sign of eQVzz, for the ground level's tabulated quadrupole moment Q of +547 mb (Stone, IAEA, INDC(NDS)-0833, 2021).", "At Au the isomer shift comes out as +7.27 mm/s.", "By Löwdin's projections in the DFT code, Au's d orbitals hold 9.70 electrons, and dxy + dx²−y² − (dxz + dyz)/2 − dz² is 0.00, with z along the axis of Vzz. These counts move charge from anions to cations, so they compare only between sites with like neighbours, and to about 0.03 electron. A positive imbalance makes Vzz more positive, but uneven p orbitals, which aren't counted, often outweigh it.", "The isomer shift is against a source in Pt, from the density at the nucleus by a straight line that is fitted to the measured shifts of 12 sites. It misses those by nearly a fifth of their range, so the shift isn't given as a value."]}, "run_times": {"this_property": ["r²SCAN single point with electric field gradients (4 atoms, 8,400 k-points): 9.7 min on 4 vCPUs (Intel Xeon).", "r²SCAN single point with electric field gradients on a coarser k-mesh as a check (4 atoms, 3,234 k-points): 4.0 min on 4 vCPUs (Intel Xeon).", "r²SCAN single point (4 atoms, 1,600 k-points): 54 s on 4 vCPUs (AMD EPYC).", "Together these used 59 vCPU-minutes."]}}